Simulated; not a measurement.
{"formula": "ZnS", "space_group": "F-43m", "property": "a dopant's or impurity's charge states, levels and formation energy", "of": {"defect": "Be on Zn's site"}, "series": ["Guests on Zn's site in ZnS (F-43m)", "Be on Zn's site in different crystals"], "results": {"r²SCAN": {"method": {"name": "r²SCAN supercell at one k-point, searched from several starting structures in PBEsol, corrected for its size, and set against HSE06's band edges, with the energies of the states that are stable or nearly so from a larger supercell of 128 atoms", "program": "VASP 6.6.1 for the supercells and the alignment of the band edges, and our DFT code for the host's permittivities, gap in HSE06 and competing phases, with our own scripts for the search, the relaxations and the size correction", "known_error": "As it's run here, against 16 measured levels of s and p elements on a site (12 in Si or Ge), this method was 0.09 eV off on average, or 7% of the gap (34% at worst), where guessing mid-gap is 31% off. That passed our mark. It gave no value for 2 more. The tests of the method as it's run here weren't blind: the calculation, and our rules for which values count, were refined after results on those cases had been seen, though nothing was fitted to them. Formation energies were checked only for 8 interstitial 3d metals in Si, and were 0.43 eV (16%) from measured ones on average, and mostly too low.", "formation_energies": "They are VASP's, all raised by 0.01 eV, which is our DFT code's difference from it on single points at a charge of 0, each with its own elements. That is because VASP's PAW files here are lighter."}, "values": {"host_band_gap_in_HSE06_eV": 3.38, "stable_charges": [0], "transition_levels": [], "formation_energy_with_fermi_level_at_valence_band_top_eV": {"+2": 1.08, "0": 0.21}, "formation_energy_with_fermi_level_in_mid_gap_eV": 0.21, "growth_for_these_energies": {"favours_the_defect": "most", "chemical_potentials_from_elements_at_0_K_eV": {"Be": -0.47, "Zn": 0.0}, "in_equilibrium_with": ["solid BeS from the Materials Project"]}}, "bader_charges": {"method": "Bader's partition of r²SCAN's density in our DFT code, on VASP's structures and spins, in units of e. They are usually much smaller than formal charges.", "by_the_cell's_charge": {"0": {"guest": 1.68, "atom_that_it_replaces": 0.97, "nearest_neighbours": [{"element": "S", "count": 4, "mean_charge": -1.15, "in_the_perfect_crystal": -0.97}]}}}, "second_code": {"method": "Our DFT code repeated the stable states in r²SCAN as single points on VASP's structures and spins, with its own PAW files and its own energies of the elements. It then searched each for a lower electronic state, with the spin free and the atoms held. The structures, the band edges, any change in a larger supercell and any hydrogen-like estimate are taken from the first calculation, so those aren't checked.", "formation_energy_from_the_elements_in_mid_gap": {"VASP_eV": -0.28, "dft_eV": -0.26, "difference_as_percent": 4.7}, "search_by_charge": {"0": "It found no state more than 0.05 eV lower."}}}, "HSE06": {"method": {"name": "HSE06 supercell at one k-point, with the atoms relaxed from where r²SCAN left them after a search in PBEsol, and corrected for its size, with r²SCAN's changes of energy in a larger supercell of 128 atoms", "program": "Our DFT code, after the semilocal runs in VASP 6.6.1, with our own scripts for the search, the relaxations and the size correction", "known_error": "As it's run here, against 18 measured levels of s and p elements on a site (13 in Si or Ge), this method was 0.08 eV off on average, or 9% of the gap (36% at worst), and mostly too high, where guessing mid-gap is 32% off. That passed our mark. The tests of the method as it's run here weren't blind: the calculation, and our rules for which values count, were refined after results on those cases had been seen, though nothing was fitted to them."}, "values": {"host_band_gap_eV": 3.38, "stable_charges": [0], "transition_levels": []}}, "DD-RSH-CAM": {"method": {"name": "DD-RSH-CAM supercell at one k-point, with the atoms relaxed from where r²SCAN left them after a search in PBEsol, and corrected for its size, with r²SCAN's changes of energy in a larger supercell of 128 atoms", "program": "Our DFT code, after the semilocal runs in VASP 6.6.1, with our own scripts for the search, the relaxations and the size correction", "known_error": "As it's run here, against 16 measured levels of s and p elements on a site (13 in Si or Ge), this method was 0.10 eV off on average, or 10% of the gap (42% at worst), and mostly too high, where guessing mid-gap is 31% off. That passed our mark. It gave no value for 2 more. The tests of the method as it's run here weren't blind: the calculation, and our rules for which values count, were refined after results on those cases had been seen, though nothing was fitted to them."}, "values": {"host_band_gap_eV": 4.09, "stable_charges": [0], "transition_levels": []}}}, "agreement": "The functionals r²SCAN, HSE06 and DD-RSH-CAM agree that this defect stays neutral, with no donor or acceptor level. These results aren't independent: the hybrids start from r²SCAN's structures and spins, or from each other's, and try no other charge, and r²SCAN takes HSE06's band edges.", "formation_energy_from_the_elements_in_mid_gap": {"about": "The guest comes from its element at 0 K, and any atom that it replaces returns to its own, so no compound limits their chemical potentials. The Fermi level is in the middle of HSE06's gap, and each method has its own lowest charge there. The elements have r²SCAN's structures and magnetic orders in each method, but for weak moments and moves worth under 0.05 eV, and any change that r²SCAN found in a larger supercell is added in each. Unless it's noted otherwise, the r²SCAN and rev-vdW-DF2 values are VASP's, shifted by our DFT code's difference from it on single points in r²SCAN. The HSE06 value comes from the same code and supercells as its levels, with no dispersion forces. The rev-vdW-DF2 value comes from single points in VASP on r²SCAN's structures and spins, at each charge within 0.5 eV of the lowest in r²SCAN. HSE06's and rev-vdW-DF2's formation energies haven't been checked against measurements.", "r²SCAN": {"program": "VASP, shifted towards our DFT code", "charge": 0, "energy_eV": -0.26}, "HSE06": {"program": "our DFT code", "charge": 0, "energy_eV": -0.28, "by_charge_with_fermi_level_at_valence_band_top_eV": {"0": -0.28}}, "rev-vdW-DF2": {"program": "VASP, shifted towards our DFT code", "charge": 0, "energy_eV": -0.48}, "agreement": {"on_the_sign": "they agree", "spread_eV": 0.22, "spread_as_percent_of_the_mean_size": 65}}, "explaining_quantities": {"about": "These are for the first supercell, and the charges that came out stable, except those whose energy is only an estimate. Each functional relaxes from the last one's structure, and stops once it's predicted to gain under 8 meV more (16 in r²SCAN, after its first step), so distances may be a few hundredths of an Å off its own minimum, or still the last one's. One k-point can split bonds that should be equal, by as much as 6% for a soft centre in a narrow gap, and so a splitting of that size doesn't show a real distortion. A guest's move off its site may be false too. Orbitals are Kohn–Sham ones at the supercell's one k-point, which misses the band edges, and count from that functional's own valence-band top with no correction for the cell's charge, so they aren't transition levels. The nearest atoms needn't all be bonded.", "host_band_edges_on_r²SCAN's_structure_with_the_mean_potentials_aligned": {"r²SCAN": {"valence_band_top_eV": 0.0, "conduction_band_bottom_eV": 2.7}, "HSE06": {"valence_band_top_eV": -0.45, "conduction_band_bottom_eV": 2.92}}, "host_static_permittivity_in_r²SCAN_principal_values": [8.5, 8.5, 8.5], "r²SCAN": {"moments_and_shares": "within VASP's atomic spheres", "nearest_atoms_of_the_replaced_atom_Å": {"S": [2.33, 2.33, 2.34, 2.34]}, "by_charge": {"0": {"no_atom_moved_in_this_functional": true, "nearest_atoms_Å": {"S": [2.17, 2.17, 2.18, 2.17]}, "guest_off_its_site_Å": 0.02, "largest_move_of_a_host_atom_Å": 0.17, "the_cell's_moment_μB": 0, "highest_filled_orbital": {"eV": -0.1, "percent_on_the_guest": 0}, "lowest_empty_orbital": {"eV": 3.6, "percent_on_the_guest": 1}}}}, "HSE06": {"moments_and_shares": "Hirshfeld's and Voronoi's, in our DFT code", "nearest_atoms_of_the_replaced_atom_Å": {"S": [2.33, 2.33, 2.34, 2.34]}, "by_charge": {"0": {"nearest_atoms_Å": {"S": [2.16, 2.16, 2.16, 2.16]}, "guest_off_its_site_Å": 0.01, "largest_move_of_a_host_atom_Å": 0.18, "the_cell's_moment_μB": 0, "highest_filled_orbital": {"eV": -0.13, "percent_on_the_guest": 0}, "lowest_empty_orbital": {"eV": 4.32, "percent_on_the_guest": 1}}}}, "DD-RSH-CAM": {"moments_and_shares": "Hirshfeld's and Voronoi's, in our DFT code", "nearest_atoms_of_the_replaced_atom_Å": {"S": [2.33, 2.33, 2.34, 2.34]}, "by_charge": {"0": {"nearest_atoms_Å": {"S": [2.15, 2.15, 2.15, 2.15]}, "guest_off_its_site_Å": 0.01, "largest_move_of_a_host_atom_Å": 0.19, "the_cell's_moment_μB": 0, "highest_filled_orbital": {"eV": -0.12, "percent_on_the_guest": 0}, "lowest_empty_orbital": {"eV": 5.07, "percent_on_the_guest": 2}}}}}, "structure": {"host": {"relaxed_in": "r²SCAN", "relaxed_by": "our DFT code", "cell": {"a": 5.39}, "sites": [["Zn", "4a", 0, 0, 0], ["S", "4c", 0.25, 0.25, 0.25]], "starting_structure": "a measured one from the Crystallography Open Database"}, "defect_in_r²SCAN": {"supercell_vectors_Å": [[-8.085, 0.0, 8.085], [0.0, 8.085, 8.085], [-8.085, 8.085, 0.0]], "the_16_nearest_atoms_from_the_guest_by_charge_Å": {"0": [["S", 1.25, 1.27, 1.24], ["S", -1.25, 1.27, -1.25], ["S", 1.26, -1.24, -1.26], ["S", -1.26, -1.24, 1.26], ["Zn", 2.67, -2.65, -0.01], ["Zn", -0.01, -2.65, 2.67], ["Zn", 0.0, -2.65, -2.67], ["Zn", -2.67, -2.65, 0.0], ["Zn", 2.66, 0.03, 2.66], ["Zn", -2.67, 0.03, -2.67], ["Zn", -2.68, 0.02, 2.67], ["Zn", 2.67, 0.02, -2.68], ["Zn", 0.0, 2.69, 2.67], ["Zn", -0.01, 2.69, -2.67], ["Zn", 2.67, 2.69, 0.0], ["Zn", -2.67, 2.69, 0.0]]}}}, "notes": {"on all the methods": ["Charges from +2 to −2 were calculated, in a supercell of 54 atoms whose images lie 11.4 Å apart. There, at one mean-value k-point, away from Γ, VASP relaxed 22 defect structures with PBEsol, and then, with r²SCAN, the best at each charge that the defect held. A relaxation stops, often at its first step in the second functional, once it is predicted to gain under 4 meV more in the first or 8 meV in the second (16 after its first step), and that gain is counted. One that runs out of steps may have up to 50 meV left. The size correction (after Kumagai and Oba) uses a static permittivity of 8.5. Of the structures in PBEsol, 4 began from random distortions, at a charge of 0. Where PBEsol left other forms near the best there, the lowest few were relaxed in r²SCAN too. Last, two in PBEsol began from the best structure of a nearby charge. That stage found no clearly lower state that is counted.", "An electron that might trap itself beside it wasn't sought.", "Only the nearest neighbours are listed, so longer bonds may be left out.", "Every value leaves out spin–orbit coupling, which in r²SCAN narrows the host's gap by 0.02 eV (1%).", "The host was relaxed with its symmetry kept. On a coarser k-mesh that both codes took, VASP's gap with the supercell's PAW files differs from our DFT code's in HSE06 by −0.023 eV (−0.7%), and in DD-RSH-CAM by −0.018 eV (−0.4%).", "DD-RSH-CAM's share of exact exchange comes from the electronic permittivity in r²SCAN, and wasn't made self-consistent. Fitted to the screening in the random-phase approximation on r²SCAN's bands, its inverse range is 1.30 Å⁻¹.", "The search can still miss a lower structure. In 91 settled defects of a random sample, twelve further random starting structures at each charge that they held lowered the least energy at some Fermi level by over 0.1 eV in 11, in r²SCAN's first supercell. The median of those falls was 0.4 eV (17% of the gap), and the largest 1.9 eV. Counting unstable charges too, 27 of 424 states fell by over 0.1 eV. This record's values include no such further random structures.", "To scale any error here, 0.1 eV is 3% of this crystal's gap in HSE06. The tests and other runs of ours that the methods' notes cite mostly used earlier builds of the programs."], "on r²SCAN": ["Aligned by the mean electrostatic potential, HSE06's valence-band top lies 0.45 eV below r²SCAN's, and its conduction-band bottom 0.22 eV above r²SCAN's, whose gap is 2.70 eV with the supercell's settings. Unless it is said below, a deep level stays put while those edges move, so its depth changes by that edge's shift.", "With r²SCAN, VASP also relaxed the states that are stable or nearly so in a larger supercell, of 128 atoms whose images lie 15.2 Å apart, and corrected them likewise. That changed their energies by −0.03 eV at 0. The results include those changes, while the structures are the first cell's. Any other charge takes the change of the nearest one that was repeated. Counting from the valence-band top, the first cell alone gave no level in the gap.", "The defect is neutral at every Fermi level, with no level in the gap. No positive state was found to be stable in the gap (though the crossing (+2/0) lies only 0.43 eV inside the valence band).", "At a charge of 0, it has 4 S at 2.17 Å, where Zn had 4 S at 2.33 Å.", "HSE06 often makes so wide a gap too narrow, by a few tenths of an eV or, in the widest, by over 2 eV, so levels may lie further from one edge or both than is given, and one just inside the true gap may be missed. The edges' error also passes into the formation energies of charged states, and of those with a shallow or localised carrier.", "The chemical potentials rest on energies at 0 K in r²SCAN, by our DFT code, of the elements, the host and any competing phases, each relaxed within its symmetry and searched for lower magnetic states in small cells. Those phases were picked from lists of known and predicted crystals by earlier calculations and learned potentials' estimates, so one may have been missed. Unmeasured cells that seem to be only the host with a little of the guest weren't counted.", "The formation energy depends only on the difference between the two chemical potentials, and other pairs may give the same."], "on HSE06": ["Our DFT code then relaxed the perfect cell and two of the defect's structures in HSE06, on the same lattice. The perfect cell's atoms hardly moved. The valence-band top is the perfect cell's highest level, moved by HSE06's step from its k-point to the true top, and the gap of 3.4 eV is HSE06's by our DFT code.", "At each structure's end our DFT code searched for a lower electronic state, with the net spin free. The atoms were held in that search, so it can miss a state that is lower only once they have moved. For the states that count it found none more than 0.03 eV lower.", "With r²SCAN, VASP also relaxed the states that are stable or nearly so in a larger supercell, of 128 atoms whose images lie 15.2 Å apart, and corrected them likewise. That changed their energies by −0.03 eV at 0. HSE06 wasn't run in that cell, and its energies at those charges are given the same changes. Any other charge takes the change of the nearest one that was repeated.", "The defect is neutral at every Fermi level, with no level found in the gap. No positive state was found to be stable in the gap (though the crossing (+2/0) lies only 0.38 eV inside the valence band). No negative state was found to be stable in the gap.", "Counting from the valence-band top, the study from r²SCAN's energies, in the same gap, has no level in the gap.", "At a charge of 0, it has 4 S at 2.16 Å, where Zn had 4 S at 2.33 Å.", "At a charge of +2 it can rearrange, but the best such structure that was found misses being stable by 0.76 eV where it comes nearest: it has 4 S at 2.06 to 2.16 Å, where Zn had 4 S at 2.33 Å, and lies 0.4 Å off the site, and 2 S atoms have moved 0.9 Å off their sites, and two S have formed a bond of 2.09 Å.", "The defect's own relaxation in HSE06 gained 0.01 eV at +2 and 0.00 eV at 0.", "HSE06 often makes so wide a gap too narrow, by a few tenths of an eV or, in the widest, by over 2 eV, so levels may lie further from one edge or both than is given, and one just inside the true gap may be missed."], "on DD-RSH-CAM": ["Our DFT code then relaxed the perfect cell and two of the defect's structures in DD-RSH-CAM, on the same lattice. The perfect cell's atoms hardly moved. The valence-band top is the perfect cell's highest level, moved by DD-RSH-CAM's step from its k-point to the true top, and the gap of 4.1 eV is DD-RSH-CAM's by our DFT code. DD-RSH-CAM's share of exact exchange falls from 100% at short range to 18% at long range, which is the inverse of the crystal's electronic permittivity, and is half way between at 0.4 Å.", "At each structure's end our DFT code searched for a lower electronic state, with the net spin free. The atoms were held in that search, so it can miss a state that is lower only once they have moved. For the states that count it found none more than 0.03 eV lower.", "With r²SCAN, VASP also relaxed the states that are stable or nearly so in a larger supercell, of 128 atoms whose images lie 15.2 Å apart, and corrected them likewise. That changed their energies by −0.03 eV at 0. DD-RSH-CAM wasn't run in that cell, and its energies at those charges are given the same changes. Any other charge takes the change of the nearest one that was repeated.", "The defect is neutral at every Fermi level, with no level found in the gap. No positive state was found to be stable in the gap (though the crossing (+2/0) lies only 0.03 eV inside the valence band). No negative state was found to be stable in the gap.", "Counting from the valence-band top, the study from r²SCAN's energies, in HSE06's gap of 3.4 eV, has no level in the gap.", "At a charge of 0, it has 4 S at 2.15 Å, where Zn had 4 S at 2.33 Å.", "At a charge of +2 it can rearrange, but the best such structure that was found misses being stable by 0.05 eV where it comes nearest: it has 4 S at 2.04 to 2.15 Å, where Zn had 4 S at 2.33 Å, and lies 0.4 Å off the site, and 2 S atoms have moved 0.9 Å towards the defect's site, and two S have formed a bond of 2.08 Å.", "The defect's own relaxation in DD-RSH-CAM gained 0.03 eV at +2 and 0.02 eV at 0."]}, "run_times": ["HSE06 single point, with a search for lower states, in our DFT code (54 atoms): 116 s on 8 vCPUs (AMD EPYC).", "HSE06 relaxation, with a search for lower states, in our DFT code, 3 runs (54 atoms): 53 to 730 s each on 8 vCPUs (AMD EPYC, Intel Xeon).", "HSE06 band edges of the host in our DFT code (2 atoms): 4 s on 16 vCPUs (AMD EPYC).", "DD-RSH-CAM single point, with a search for lower states, in our DFT code (54 atoms): 165 s on 8 vCPUs (AMD EPYC).", "DD-RSH-CAM relaxation, with a search for lower states, in our DFT code, 3 runs (54 atoms): 70 to 296 s each on 8 vCPUs (AMD EPYC, Intel Xeon).", "DD-RSH-CAM band edges of the host in our DFT code (2 atoms): 7 s on 16 vCPUs (AMD EPYC).", "HSE06 single point of a reference in our DFT code, 2 runs (2 atoms): 12 to 15 s each on 8 vCPUs (AMD EPYC).", "r²SCAN single point, with a search for lower states, in our DFT code, 2 runs (54 atoms): 33 to 119 s each on 8 vCPUs (AMD EPYC, Intel Xeon).", "r²SCAN single point of a reference in our DFT code, 2 runs (2 atoms): 3 s each on 8 vCPUs (AMD EPYC)."]}